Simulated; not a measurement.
{"subject": "A step of wet etching: the Zn–Te bond of Zn(OH)(H₂O)₂–TeH, attacked in water by water, with 3 further water molecules", "context": "The cluster is a free molecule that stands for one site of ZnTe, with no lattice to hold it. A metal starts with at most four neighbours here, fewer than it has in many solids, and so may react far more easily than its film. Its levels include its uptake of water, which is taken to be fast, so they aren't like for like with a nonmetal's. It can take up only the case's own few waters, which it shares with any second metal, so it may still have too few. The etchant is met in rinses and every aqueous bath. Clusters and etchants are crossed systematically, so this needn't be a workable etch, and one step's rate isn't a film's etch rate.", "cluster_smiles": "[OH][Zn:1](<-[OH2])(<-[OH2])[TeH:2]", "etchant_smiles": "[OH2:3]", "numbered_atoms": "1 is the centre, 2 leaves it, and 3 or an atom like it attacks. Protons on N, O, S and halogens are free to move, so the names are of the starting forms.", "total_charge": 0, "method": {"search": "A learned potential (OrbMol-v2), with a correction for the solvent that we fitted to DFT, searched at random for the complexes, intermediates and saddles, with protons passing directly or by way of the other molecules. It kept only paths on which the named etchant breaks the named bond, though a water may bind the centre too, and which leave the cluster's other bonds whole. So an attack by another of the molecules, on another bond or on a capping group may be faster. Most of that search ran on a quicker network that we taught to copy the potential, which then refined the lowest. A second search tried more of the waters on each metal, and other ways of sharing them and their protons, at the minima and saddles of the likelier paths, and a third did so again at those that then seemed to decide the barrier. DFT converged those that seemed clearly lower, and ωB97M-V chose among them. B3LYP-D4 binds each of a metal's ligands about 10 kJ/mol more weakly than ωB97M-V. That, and its liking for H₃O⁺, were then allowed for in choosing those forms, the paths and the side wells. All structures are closed shells, so no path by way of radicals, or of the solid's own electrons and holes, was searched.", "structures_and_vibrations": "B3LYP-D4 in PySCF, in a C-PCM continuum of water with SMD's radii (but at least 2 Å for metals), then converged the lowest candidates, followed each saddle downhill to both its ends by relaxations in short steps, and gave the vibrations, by differences of its forces. Its basis is def2-SVP on H to F, and def2-TZVP on heavier atoms without the main groups' f functions, with diffuse functions on N, chalcogens and halogens. Every structure, vibration and energy here is from DFT or beyond. ", "energies": "Final energies are single points by PySCF, in the def2-TZVPD basis with density fitting, in SMD's continuum of water at 25 °C, with SMD18's radii for Br and I and at least 2 Å for each metal. Elements past Kr have def2's scalar-relativistic core potentials, and there is no other relativity, no spin–orbit coupling and no counterpoise correction. The second continuum is C-PCM, with 1.2 times the van der Waals radii (1.32 Å for H, and at least 2.4 Å for metals) and no surface tensions. The values in a vacuum are on the same structures. There most ions with two or more negative charges don't bind their last electrons, which only the basis holds in. CCSD(T) is a composite estimate of its basis limit in a vacuum, with ωB97M-V's solvation energy added: Hartree–Fock in quadruple zeta, MP2's correlation extrapolated from triple and quadruple zeta (both by PySCF), and Psi4's DLPNO-CCSD(T) less its local MP2 in triple zeta, with its normal cut-offs, but for a tight one on pairs and looser ones on triples. The bases are jun-cc-pV(n+d)Z for H, B to F and Al to Cl, cc-pwCVnZ for the d block, and aug-cc-pwCVnZ less its highest diffuse shell for the heavier p block, with core potentials from Cu on. The d block's outer cores and the heavier p block's d shells are correlated, and other cores are frozen. On 14 small reactions of ours, the local approximation was 0.014 eV (0.6% of their mean size) from canonical CCSD(T) on average, and at most 0.04 eV (3%), and bound every complex a little too weakly.", "charges_and_bond_orders": "Charges, Wiberg's bond orders (both in intrinsic atomic orbitals) and frontier levels are ωB97M-V's in SMD. Atoms are numbered by their lines in that point's own structure, and angles are in degrees.", "free_energies": "A free energy adds to each method's energy the zero-point and thermal terms of a rigid rotor and harmonic oscillator, with Grimme's free-rotor entropy for soft modes, at 1 mol/L. Each state is the lowest arrangement that was found for it, with no symmetry number or entropy of conformers, so values are for one bond. Changes of conformer and of hydrogen bonds, the moves of protons away from an intermediate's centre or within the reactants' and products' complexes, and a metal's uptake of water are all taken to be fast.", "barriers_and_rates": "The barrier is the largest rise in free energy along the path, from the separate reactants, their complex, or any intermediate that is reached before that rise's top. B3LYP-D4, with estimated thermal terms, judges which minima off the path are so reached. But where such a minimum seemed deep enough to raise the barrier, and its way in lay within about 30 kJ/mol of that top, ωB97M-V at 25 °C settles it for all methods. Every method's barrier is along the path that is lowest by ωB97M-V, which needn't be its own lowest. Rates are Eyring's, with no tunnelling or recrossing. The continuum is that of pure water at 25 °C at every temperature, which is a rough stand-in for a hot or concentrated bath, and its own entropy is counted in the energy. Bringing molecules together costs a gas's entropy here, so a barrier from the separate reactants probably grows too fast with temperature, by roughly 15 kJ/mol in 100 K, and these rates give no reliable activation energy."}, "known_errors": "These calculations missed their check against measurements, in every method. On 31 measured rates of molecules in water, ωB97M-V's barriers are 13 kJ/mol (17%) off on average, which is over a hundredfold in rate. It orders 49 of 53 clearly different pairs of molecules' rates rightly, but its differences are about as far off as the measured ones are large. Against 19 etch rates of Si, Ge and their compounds, each taken as one site's barrier, it's 27 kJ/mol (30%) off, and orders only 16 of 21 clear pairs rightly, so it doesn't predict selectivities. Its 22 activation energies are 30 kJ/mol (51%) too low on average. No molecule tested an oxidation, fluoride's attack on Si, or any bond of Si or Ge but Si–O, and nothing tested HfO₂, ZrO₂, a low-k film or any III–V compound but AlN. For metals, ωB97M-V's barriers are 15 kJ/mol (29%) too low on average for eight exchanges on dissolved Al and Ga. Against nine etch rates of metals' oxides they are 44 (54%) too low, and order only 8 of 14 clear pairs rightly. In our own tests, three new searches in place of the one, with an earlier and less thorough way of following them up, moved 102 barriers by 4 kJ/mol (6%) on average, 13 of them by over 10, and by at most 26. Converging and vibrating the structures again in a triple-zeta basis on every atom moved 21 smaller cases' barriers by 1.2 kJ/mol (1.4%) on average, and by at most 4. The forces leave out the grid's response. Adding it, on a finer grid, moved 34 structures' free energies by 0.3 kJ/mol on average (0.4% of a typical barrier), and by at most 3.", "separate_reactants": {"about": "The zero of every level is the cluster alone at 1 mol/L, and the etchant together with its waters at 13.8 mol/L, which is pure water's 55.3 shared among such clusters, each in the continuum. Its metal has taken up no more water there, so the other levels include any that it then binds.", "cluster": {"centre": "Zn2", "centre's_charge": 1.42, "centre's_neighbours": [{"atoms": "Zn2–Te5", "group": "TeH, which leaves", "length_ang": 2.582, "bond_order": 0.44, "charge": -0.66}, {"atoms": "Zn2–O1", "group": "OH", "length_ang": 1.909, "bond_order": 0.22, "charge": -1.22, "hydrogen_bonds_accepted": 0, "angle_from_the_leaving_atom": 132}, {"atoms": "Zn2–O3", "group": "OH₂", "length_ang": 2.134, "bond_order": 0.09, "charge": -0.81, "hydrogen_bonds_accepted": 0, "angle_from_the_leaving_atom": 115}, {"atoms": "Zn2–O4", "group": "OH₂", "length_ang": 2.136, "bond_order": 0.09, "charge": -0.81, "hydrogen_bonds_accepted": 0, "angle_from_the_leaving_atom": 108}], "highest_filled_eV": -8.039, "lowest_empty_eV": 0.614, "imaginary_modes_counted_as_real_per_cm": ["36i", "18i"]}, "etchant_with_its_waters": {"molecules": "4 H₂O", "highest_filled_eV": -11.552}}, "mechanism": "hydrolysis, in which the metal's uptake of water isn't counted as a step of its own", "lowest_path_found": [{"point": "the reactants' complex", "molecules": "TeZnH₆O₃ + 4 H₂O", "free_energy_at_25_C_kJ_per_mol": {"ωB97M-V": -4.2, "PBE0-D3(BJ)": -14.8, "r²SCAN-D4": -16.9, "LC-ωPBE-D3(BJ)": -5.6, "ωB97M-V in C-PCM": -18.4}, "energy_without_thermal_terms_by_ωB97M-V_kJ_per_mol": -71.1, "centre": "Zn2", "centre's_charge": 1.43, "centre's_neighbours": [{"atoms": "Zn2–Te5", "group": "TeH, which leaves", "length_ang": 2.589, "bond_order": 0.42, "charge": -0.68}, {"atoms": "Zn2–O1", "group": "OH", "length_ang": 1.947, "bond_order": 0.19, "charge": -1.04, "hydrogen_bonds_accepted": 2, "angle_from_the_leaving_atom": 124}, {"atoms": "Zn2–O3", "group": "OH₂", "length_ang": 2.08, "bond_order": 0.11, "charge": -0.85, "hydrogen_bonds_accepted": 0, "angle_from_the_leaving_atom": 115}, {"atoms": "Zn2–O4", "group": "OH₂", "length_ang": 2.095, "bond_order": 0.1, "charge": -0.84, "hydrogen_bonds_accepted": 0, "angle_from_the_leaving_atom": 111}]}, {"point": "saddle 1", "what": "Between the two ends of its descents, Zn2–Te5 breaks.", "unstable_mode_per_cm": "28i", "that_mode_mostly_changes": ["Zn2–Te5"], "free_energy_at_25_C_kJ_per_mol": {"ωB97M-V": 43.1, "PBE0-D3(BJ)": 36.0, "r²SCAN-D4": 33.9, "LC-ωPBE-D3(BJ)": 43.9, "ωB97M-V in C-PCM": 37.9}, "energy_without_thermal_terms_by_ωB97M-V_kJ_per_mol": -21.1, "centre": "Zn2", "centre's_charge": 1.54, "centre's_neighbours": [{"atoms": "Zn2–Te5", "group": "TeH, which leaves", "length_ang": 3.599, "bond_order": 0.05, "charge": -0.81}, {"atoms": "Zn2–O1", "group": "OH", "length_ang": 1.912, "bond_order": 0.25, "charge": -1.09, "hydrogen_bonds_accepted": 1, "angle_from_the_leaving_atom": 87}, {"atoms": "Zn2–O3", "group": "OH₂", "length_ang": 2.052, "bond_order": 0.14, "charge": -0.82, "hydrogen_bonds_accepted": 0, "angle_from_the_leaving_atom": 69}, {"atoms": "Zn2–O4", "group": "OH₂", "length_ang": 2.043, "bond_order": 0.14, "charge": -0.84, "hydrogen_bonds_accepted": 0, "angle_from_the_leaving_atom": 79}, {"atoms": "Zn2–O6", "group": "OH₂", "length_ang": 2.047, "bond_order": 0.13, "charge": -0.85, "hydrogen_bonds_accepted": 0, "angle_from_the_leaving_atom": 166}]}, {"point": "the products' complex", "molecules": "ZnH₁₁O₆⁺ + TeH⁻ + H₂O", "free_energy_at_25_C_kJ_per_mol": {"ωB97M-V": 30.1, "PBE0-D3(BJ)": 36.4, "r²SCAN-D4": 23.7, "LC-ωPBE-D3(BJ)": 39.3, "ωB97M-V in C-PCM": 29.1}, "energy_without_thermal_terms_by_ωB97M-V_kJ_per_mol": -22.8, "centre": "Zn2", "centre's_charge": 1.55, "centre's_neighbours": [{"atoms": "Zn2–Te5", "group": "TeH, which leaves", "length_ang": 4.566, "bond_order": 0, "charge": -0.77}, {"atoms": "Zn2–O1", "group": "OH₂", "length_ang": 2.181, "bond_order": 0.1, "charge": -0.83, "hydrogen_bonds_accepted": 0}, {"atoms": "Zn2–O3", "group": "OH₂", "length_ang": 2.187, "bond_order": 0.09, "charge": -0.8, "hydrogen_bonds_accepted": 0}, {"atoms": "Zn2–O4", "group": "OH₂", "length_ang": 2.205, "bond_order": 0.09, "charge": -0.8, "hydrogen_bonds_accepted": 0}, {"atoms": "Zn2–O6", "group": "OH", "length_ang": 1.978, "bond_order": 0.2, "charge": -1.1, "hydrogen_bonds_accepted": 1}, {"atoms": "Zn2–O7", "group": "OH₂", "length_ang": 2.188, "bond_order": 0.1, "charge": -0.81, "hydrogen_bonds_accepted": 0}, {"atoms": "Zn2–O8", "group": "OH₂", "length_ang": 2.153, "bond_order": 0.11, "charge": -0.81, "hydrogen_bonds_accepted": 0}]}], "barrier": {"at_25_C_kJ_per_mol": {"ωB97M-V": 47.3, "PBE0-D3(BJ)": 51.1, "r²SCAN-D4": 50.8, "LC-ωPBE-D3(BJ)": 49.5, "ωB97M-V in C-PCM": 56.3}, "range_over_the_methods_kJ_per_mol": 9.0, "that_range_as_percent_of_ωB97M-V's_barrier": 19, "by_ωB97M-V_it_runs": "from the reactants' complex to saddle 1", "its_parts_by_ωB97M-V_kJ_per_mol": {"energy_in_a_vacuum": 87.9, "the_continuum": -37.9, "zero_point_energy": -2.7, "thermal_enthalpy": -1.1, "minus_T_times_entropy": 1.1}, "the_same_rise_by_the_structures'_B3LYP-D4_kJ_per_mol": 55.6}, "rates": [{"celsius": 25, "barrier_by_ωB97M-V_kJ_per_mol": 47.3, "log10_of_the_rate_per_second_in_pure_water": {"ωB97M-V": 4.5, "PBE0-D3(BJ)": 3.8, "r²SCAN-D4": 3.9, "LC-ωPBE-D3(BJ)": 4.1, "ωB97M-V in C-PCM": 2.9}}, {"celsius": 80, "barrier_by_ωB97M-V_kJ_per_mol": 54.1, "log10_of_the_rate_per_second_in_pure_water": {"ωB97M-V": 4.9, "PBE0-D3(BJ)": 5.3, "r²SCAN-D4": 5.3, "LC-ωPBE-D3(BJ)": 4.8, "ωB97M-V in C-PCM": 4.5}}, {"celsius": 160, "barrier_by_ωB97M-V_kJ_per_mol": 70.1, "log10_of_the_rate_per_second_in_pure_water": {"ωB97M-V": 4.5, "PBE0-D3(BJ)": 5.4, "r²SCAN-D4": 5.6, "LC-ωPBE-D3(BJ)": 4.4, "ωB97M-V in C-PCM": 5.1}}], "net_reaction": {"about": "That bond's reaction with the neutral reagent, between separate molecules in the continuum with no explicit water, each at 1 mol/L but for water, which is pure. Against eight measured equilibria, ωB97M-V's net reactions are 28 kJ/mol (109%) too favourable for the four in which HF replaces a borate's OH, and 6 (47%) off on average for the rest.", "smiles": "O + [OH][Zn](<-[OH2])(<-[OH2])[TeH] >> [OH][Zn]([OH])(<-[OH2])<-[OH2] + [TeH2]", "free_energy_at_25_C_kJ_per_mol": {"ωB97M-V": 69.8, "PBE0-D3(BJ)": 78.7, "r²SCAN-D4": 69.7, "LC-ωPBE-D3(BJ)": 72.6, "CCSD(T)": 69.2, "ωB97M-V in C-PCM": 78.6}, "energy_without_thermal_terms_by_ωB97M-V_kJ_per_mol": 93.0}, "starts_in_the_search": 11195, "doubts": ["Some of these results are doubtful; see the notes after them."], "series": ["Zn(OH)(H₂O)₂ bound to a chalcogen, in which what changes is the group that leaves", "Zn(OH)(H₂O)₂–TeH with each etchant"], "structures_ang": {"the separate cluster": ["O 1.523 -1.082 1.317", "Zn -0.017 -0.380 0.433", "O 0.580 -0.752 -1.582", "O 0.370 1.694 0.100", "Te -2.547 -0.658 0.869", "H 1.304 -1.358 2.218", "H -0.081 -0.477 -2.239", "H 0.741 -1.693 -1.764", "H 1.275 1.964 0.331", "H -0.212 2.276 0.617", "H -2.938 0.465 -0.301"], "the reactants' complex": ["O -0.161 0.726 1.512", "Zn -1.705 -0.075 0.637", "O -1.748 0.902 -1.200", "O -1.048 -1.872 -0.218", "Te -4.010 -0.359 1.782", "O 0.741 0.977 -2.085", "O 1.138 2.565 0.109", "O 1.477 -1.483 -0.995", "O 2.055 -0.708 1.495", "H -0.392 1.028 2.402", "H -2.349 0.491 -1.840", "H -0.836 0.911 -1.627", "H -1.087 -2.625 0.393", "H -0.104 -1.825 -0.541", "H -4.640 -1.189 0.480", "H 1.083 0.097 -1.808", "H 1.022 1.589 -1.360", "H 2.033 2.609 0.477", "H 0.646 1.909 0.690", "H 1.845 -1.243 -0.099", "H 2.037 -2.191 -1.348", "H 2.787 -0.081 1.586", "H 1.218 -0.151 1.559"], "saddle 1": ["O -0.509 -1.256 1.342", "Zn -0.900 0.459 0.592", "O -2.470 1.622 1.220", "O -0.792 0.731 -1.430", "Te -4.050 -0.934 -0.455", "O 0.636 1.679 1.177", "O 2.940 0.403 1.007", "O 1.720 -1.857 0.157", "O 1.260 -0.704 -2.259", "H -1.234 -1.857 1.114", "H -2.485 2.518 0.841", "H -3.247 1.145 0.828", "H -1.594 0.360 -1.837", "H -0.017 0.210 -1.809", "H -3.860 -0.197 -1.944", "H 1.539 1.237 1.130", "H 0.709 2.503 0.670", "H 3.367 0.285 1.869", "H 2.619 -0.498 0.745", "H 2.000 -2.772 0.310", "H 0.832 -1.727 0.638", "H 2.034 -0.163 -2.478", "H 1.503 -1.185 -1.426"], "the products' complex": ["O -0.010 -2.026 0.852", "Zn 0.179 0.080 0.315", "O 0.604 0.476 2.424", "O -0.566 -0.366 -1.711", "Te -3.259 2.335 -1.669", "O 2.110 -0.007 -0.107", "O -0.058 2.218 -0.085", "O -1.902 0.216 0.852", "O 2.558 -2.533 0.233", "H 0.892 -2.410 0.679", "H 1.348 1.089 2.537", "H -0.140 0.894 2.886", "H 0.110 -0.228 -2.393", "H -1.277 0.269 -1.925", "H -2.946 1.378 -3.003", "H 2.275 0.277 -1.017", "H -0.615 -2.502 0.263", "H 0.661 2.555 -0.643", "H -0.884 2.375 -0.605", "H -2.402 0.735 0.174", "H -2.338 -0.651 0.882", "H 2.501 -1.527 0.073", "H 3.158 -2.647 0.985"]}, "notes_on_the_results": {"doubts": ["For saddle 1: the surface is so flat that the vibrations don't confirm it as a saddle."]}, "run_times": ["search by a learned potential (OrbMol-v2) plus a model of solvation, 7 runs (11 to 23 atoms): 84 to 1,163 s each on 16 vCPUs (AMD EPYC, Intel Xeon).", "convergence of saddles, with the descents to their ends, by B3LYP-D4 in C-PCM water, in PySCF (23 atoms): 923 s on 8 vCPUs (Intel Xeon).", "relaxation of the lowest candidates by B3LYP-D4 in C-PCM water, in PySCF, 3 runs (23 atoms): 188 to 442 s each on 8 vCPUs (AMD EPYC, Intel Xeon).", "vibrations by B3LYP-D4 in C-PCM water, in PySCF, 4 runs (23 atoms): 746 to 1,177 s each on 16 vCPUs (Intel Xeon).", "def2-TZVPD single points in PySCF, in four functionals in SMD water, and in ωB97M-V also in C-PCM and a vacuum, 9 runs (3 to 23 atoms): 14 to 831 s each on 4 vCPUs (AMD EPYC, Intel Xeon).", "relaxation of the lowest candidates by B3LYP-D4 in C-PCM water, in PySCF, 5 runs (3 to 12 atoms): 14 to 239 s each on 4 vCPUs (AMD EPYC).", "vibrations by B3LYP-D4 in C-PCM water, in PySCF, 5 runs (3 to 12 atoms): 7 to 235 s each on 4 vCPUs (AMD EPYC, Intel Xeon).", "search by a learned potential (OrbMol-v2) plus a model of solvation, 2 runs (3 atoms): 10 to 13 s each on 4 vCPUs (AMD EPYC)."]}